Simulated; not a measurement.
{"formula": "Rb2YPuO4", "space_group": "P2/m", "property": "effective masses", "method": {"name": "r²SCAN without spin–orbit coupling or phonons, as the bare bands' conductivity masses, averaged over each edge's carriers at 300 K", "program": "The DFT code and BoltzTraP2 26.3.1"}, "notes": ["A carrier's mass is the harmonic mean over directions.", "The distance to the next band is the least at one k-point, among the states within 0.1 eV of the edge.", "The moments are held in their order, which a real crystal may have lost at 300 K. Another order, even of nearly the same energy, can halve or double a heavy mass.", "Values are capped at 50 mₑ. A heavier mass is only rough, and the interpolation's noise can make it far too light.", "The magnetic cell is 4 times as large as the crystal's primitive cell. That folds the bands, so the next band can be the same one, brought from another wavevector.", "In reality an actinide's 5f bands are much changed by spin–orbit coupling and by correlation, which are left out, so the figures for any edge that is made of them are only a rough guide.", "The remaining notes are on the crystal's structure and ground state.", "A partly filled 5f shell has several states in r²SCAN, and a calculation can end in one that is up to 0.1 eV per atom above the lowest, with another gap and another ranking of the magnetic orders.", "r²SCAN puts the filled 5f levels of plutonium too high and the empty ones too low, so the real gap may be much wider than r²SCAN's, as it was by 1.5 to 2 eV in our tests of three dioxides.", "With spin–orbit coupling a gap in r²SCAN is usually too narrow, so it needn't be nearer the real one than the gap without.", "r²SCAN can choose the wrong magnetic order, or give one to a crystal that really has none."], "caution": "Some of these results are doubtful; see the notes after them.", "values": {"electron_mass_mₑ": 0.87, "electron_masses_by_direction_mₑ": {"at 2° from a": 0.66, "along b": 1.0, "at 2° from the normal to the ab plane": 1.1}, "electron_density_of_states_mass_mₑ": 0.84, "effective_density_of_conduction_states_at_300_K_per_cm3": 1.9e+19, "distance_to_the_next_conduction_band_of_its_spin_eV": 0.07, "hole_mass_mₑ": 33, "hole_masses_by_direction_mₑ": {"at 9° from a": 14, "at 9° from the normal to the ab plane": 46, "along b": "over 50"}, "hole_density_of_states_mass_mₑ": 14, "effective_density_of_valence_states_at_300_K_per_cm3": 1.3e+21, "distance_to_the_next_valence_band_of_its_spin_eV": 0.02}, "structure": {"cell": {"a": 6.183, "b": 3.536, "c": 6.828, "beta": 107.58}, "sites": [["Rb", "1a", 0, 0, 0], ["Rb", "1e", 0.5, 0.5, 0], ["Y", "1f", 0, 0.5, 0.5], ["Pu", "1g", 0.5, 0, 0.5], ["O", "2m", 0.2184, 0, 0.6771], ["O", "2n", 0.2652, 0.5, 0.3219]], "relaxed_in": "r²SCAN", "starting_structure": "a calculated one from the Alexandria database"}, "ground_state": {"method": "r²SCAN", "program": "dft", "energy_above_hull_meV_per_atom": 15, "magnetic_order": "antiferromagnetic"}, "notes_on_the_results": {"notes": ["Holes: 14.4 mₑ at 9° from a, 46.0 at 9° from the normal to the ab plane and 1900 along b, with a harmonic mean of 32.6. Their density-of-states mass, with all bands and valleys, is 13.8 mₑ. At the edge's own wavevector, the next band of its spin lies 0.02 eV lower. Among the states within 0.1 eV of the edge, that vertical distance is no smaller.", "The gap of these bands, 0.79 eV, is well under HSE06's, 2.24, so their edges may be other states than the real ones, or have other shapes.", "The remaining notes are on the crystal's structure and ground state.", "The ground state's moments on plutonium are the spins alone, without the orbital moments that spin–orbit coupling brings. The real moments on plutonium, and their order, may be quite different, or they may vanish.", "The ground state's band edges weren't searched for again with spin–orbit coupling, so its gap with that may be too wide."], "on_the_method": {"known_error": "We have no test on magnets or on bands as narrow as its holes', whose masses depend strongly on the functional, and whose real carriers often hop as small polarons."}}, "run_times": {"this_property": ["r²SCAN single point with band energies, 6 runs (32 atoms, 72 k-points, spin-polarised): from 2.4 min (bands at 1 k-point) to 20 min (bands at 253 k-points) on 16 vCPUs (Intel Xeon), summing to 42 min.", "BoltzTraP2, band interpolation and Boltzmann transport (32 atoms, 24 bands, 417 irreducible k-points): 5 s on 4 vCPUs (AMD EPYC).", "Together these used 11 vCPU-hours."]}}